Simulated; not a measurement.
{"formula": "Rb2NpF7", "space_group": "C2/c", "property": "magnetic ground state among collinear orders", "method": {"name": "r²SCAN", "program": "dft", "known_error": "On compounds of Ce, Yb and the actinides in our tests, it told rightly whether a magnet has a net moment or is an antiferromagnet in 29 of 41, and gave moments to 30 of 43 that have no magnetic order."}, "notes": ["The moments are spins alone, and a site's is that within a sphere whose radius is about 0.4 of its atom's shortest bond.", "The values with spin–orbit coupling rest on a further run, with no atom moved and the spins started along c. All the others leave it out. A small change in an actinide's spin doesn't show that the coupling matters little.", "A partly filled 5f shell has several states in r²SCAN, and a calculation can end in one that is up to 0.1 eV per atom above the lowest, with another gap and another ranking of the magnetic orders.", "The moments on neptunium are the spins alone, without the orbital moment, which opposes the spin and is usually as large or larger. The real moments on neptunium, and their order, may be quite different, or they may vanish.", "r²SCAN puts the filled 5f levels of neptunium too high and the empty ones too low, so the real gap may be much wider than r²SCAN's, as it was by 1.5 to 2 eV in our tests of three dioxides.", "With spin–orbit coupling a gap in r²SCAN is usually too narrow, so it needn't be nearer the real one than the gap without."], "caution": "Some of these results are doubtful; see the notes after them.", "values": {"magnetic_order": "ferromagnetic", "kind_of_order_is_decided_in_this_method": false, "net_moment_μB_per_formula_unit": 2.0, "magnetisation_T": 0.14, "site_moments_μB": {"Np": 1.78}, "with_spin_orbit": {"sizes_of_spin_moments_μB": {"Np": 1.65}, "net_spin_moment_μB_per_formula_unit": 1.87}, "without_it_on_the_same_k_points": {"sizes_of_spin_moments_μB": {"Np": 1.78}, "net_spin_moment_μB_per_formula_unit": 2.0}, "list_of_orders": [{"order": "parallel spins", "energy_meV_per_magnetic_atom": 0}, {"order": "spins opposed in none of the Np–Np pairs at 4.06 Å and half at 6.56 Å", "energy_meV_per_magnetic_atom": 0.1}, {"order": "spins opposed in none of the Np–Np pairs at 4.06 Å and all at 6.56 Å", "energy_meV_per_magnetic_atom": 0.1}, {"order": "spins opposed in half of the Np–Np pairs at 4.06 Å and none at 6.56 Å", "energy_meV_per_magnetic_atom": 0.2}, {"order": "spins opposed in all of the Np–Np pairs at 4.06 Å and none at 6.56 Å", "energy_meV_per_magnetic_atom": 0.4}]}, "structure": {"cell": {"a": 14.014, "b": 6.954, "c": 8.085, "beta": 124.42}, "sites": [["Rb", "8f", 0.1717, 0.0098, 0.1152], ["Np", "4e", 0, 0.4728, 0.25], ["F", "4e", 0, 0.1554, 0.25], ["F", "8f", 0.0745, 0.373, 0.0815], ["F", "8f", 0.1104, 0.2911, 0.7907], ["F", "8f", 0.1702, 0.3804, 0.4812]], "relaxed_in": "r²SCAN", "starting_structure": "a calculated one from the Alexandria database"}, "ground_state": {"method": "r²SCAN", "program": "dft", "energy_above_hull_meV_per_atom": 0}, "notes_on_the_results": {"notes": ["By their coarse meshes of k-points, the list's energies can be several meV off.", "The lowest orders that were compared lie within 1 meV per magnetic atom of each other, so in this method the crystal would order only below about 10 K, if at all, unless other pairs of spins couple more strongly.", "The magnetic order is undecided, since the lowest states are too close to rank with confidence. One of them has opposed spins and no net moment, and the values are for another.", "This is the lowest state found from ten collinear starts. The list's distances and energies, per Np, are from rougher runs with fewer k-points, on the structure relaxed from parallel spins. With the full k-points, and relaxed only where that promised a gain, the best other state lies 0.1 meV per Np higher. In the rougher runs, an opposed order at +0.5 meV per Np has a gap in r²SCAN that is 0.10 eV wider than parallel spins'. The list leaves out further states, from +0.3 up."]}}